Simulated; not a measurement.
{"formula": "KBaCoH6", "space_group": "F-43m", "property": "electric field gradients and quadrupole couplings", "method": {"name": "r²SCAN", "program": "dft", "known_error": "In our tests on 74 crystals, 83 quadrupole couplings of various elements lay typically 10% from the measured ones, and within 25% four times in five, though small ones can be far off."}, "notes": ["The gradients are for atoms at rest. Vzz is the tensor's principal value of largest size. A coupling is the size of eQVzz/h, for the isotope's tabulated quadrupole moment Q (Stone, IAEA, INDC(NDS)-0833, 2021).", "Our tests had no ²H.", "The remaining notes are on the crystal's structure and ground state.", "The gap in r²SCAN is typically 20 to 30% too narrow, by our tests."], "structure": {"cell": {"a": 7.812}, "sites": [["K", "4a", 0, 0, 0], ["Ba", "4b", 0.5, 0.5, 0.5], ["Co", "4c", 0.25, 0.25, 0.25], ["H", "24g", 0.0515, 0.25, 0.25]], "relaxed_in": "r²SCAN", "starting_structure": "a calculated one, made by putting other elements into a structure from the Materials Project or the Crystallography Open Database and relaxing it with the learned potential PET-OMat"}, "values": {"sites": {"K": {"Vzz_1e21_V_per_m2": 0.0}, "Ba": {"Vzz_1e21_V_per_m2": 0.0}, "Co": {"Vzz_1e21_V_per_m2": 0.0}, "H": {"Vzz_1e21_V_per_m2": 0.98, "asymmetry": 0.14, "Vzz_axis": "along ⟨100⟩ (towards a neighbouring Co)", "isotope": "2H", "quadrupole_coupling_size_MHz": 0.068, "highest_NQR_line_MHz": 0.053}}}, "ground_state": {"method": "r²SCAN", "program": "dft", "energy_above_hull_meV_per_atom": 0, "magnetic_order": "none"}, "notes_on_the_results": {"notes": ["Among the atoms of H, Vzz lies along 3 different directions."]}, "run_times": {"this_property": ["r²SCAN single point with electric field gradients (9 atoms, 7×7×7 k-mesh): 9 s on 4 vCPUs (Intel Xeon)."]}}